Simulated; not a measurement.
{"formula": "C10H14O3S2", "space_group": "P2_1", "property": "band gap", "method": {"name": "HSE06, without phonons or spin–orbit coupling, but for the values that name the coupling", "program": "dft", "known_error": ""}, "notes": ["HSE06's band edges were sought on its k-mesh, at points where the ground state's bands lie at or near their edges, and where its own levels pointed to a narrower gap. So a place that symmetry doesn't fix is usually taken from those bands, and is only rough.", "Coordinates of k are in the reciprocal axes of the conventional cell."], "values": {"band_gap_eV": 3.63, "gap_type": "indirect", "valence_top_at": "zone-boundary point k = (0.5, 0, 0)", "conduction_bottom_at": "near k = (0.08, 0, −0.3)", "least_direct_gap_eV": 3.81, "least_direct_gap_at": "zone-boundary point k = (0.5, 0, −0.5)", "band_gap_with_spin_orbit_eV": 3.63}, "structure": {"cell": {"a": 5.151, "b": 9.799, "c": 10.791, "beta": 95.98}, "sites": [["C", "2a", 0.0216, 0, 0.1051], ["C", "2a", 0.1079, 0.9138, 0.2189], ["C", "2a", 0.0818, 0.7215, 0.7453], ["C", "2a", 0.2239, 0.9969, 0.3294], ["C", "2a", 0.2616, 0.8356, 0.7198], ["C", "2a", 0.2731, 0.9589, 0.8058], ["C", "2a", 0.3475, 0.0864, 0.737], ["C", "2a", 0.3902, 0.4393, 0.3864], ["C", "2a", 0.4221, 0.5616, 0.3347], ["C", "2a", 0.4305, 0.8285, 0.6325], ["H", "2a", 0.0968, 0.2602, 0.2195], ["H", "2a", 0.0583, 0.436, 0.9726], ["H", "2a", 0.0558, 0.3521, 0.7568], ["H", "2a", 0.0812, 0.9768, 0.8386], ["H", "2a", 0.178, 0.0634, 0.0745], ["H", "2a", 0.1806, 0.1095, 0.6675], ["H", "2a", 0.2574, 0.8434, 0.1926], ["H", "2a", 0.2357, 0.4207, 0.4453], ["H", "2a", 0.2847, 0.9309, 0.4086], ["H", "2a", 0.2949, 0.6474, 0.3486], ["H", "2a", 0.3957, 0.054, 0.3076], ["H", "2a", 0.4102, 0.8597, 0.9543], ["H", "2a", 0.4398, 0.7379, 0.5752], ["H", "2a", 0.5073, 0.1786, 0.8867], ["O", "2a", 0.2521, 0.7075, 0.9877], ["O", "2a", 0.3768, 0.2001, 0.8168], ["O", "2a", 0.4661, 0.9396, 0.9094], ["S", "2a", 0.0049, 0.6139, 0.6105], ["S", "2a", 0.243, 0.6154, 0.874]], "relaxed_in": "r²SCAN+rVV10", "starting_structure": "a measured one from the Crystallography Open Database"}, "ground_state": {"method": "r²SCAN+rVV10", "program": "dft", "energy_above_hull_meV_per_atom": 211, "band_gap_eV": 2.75, "magnetic_order": "none"}, "notes_on_the_results": {"notes": ["Spin–orbit coupling doesn't change the gap in r²SCAN on this structure, and so is taken not to change HSE06's.", "The remaining notes are on the crystal's structure and ground state.", "Its volume ends 6% smaller than in the measured structure from which it began. The calculation leaves out thermal and zero-point expansion."]}, "run_times": {"this_property": ["HSE06 single point with band energies (58 atoms, 20 k-points, bands at 7 k-points): 39 s on 32 vCPUs (AMD EPYC).", "r²SCAN single point, 2 runs (58 atoms): 9 s (20 k-points) and 17 s (72 k-points) on 16 vCPUs (AMD EPYC).", "r²SCAN single point with band energies, 2 runs (58 atoms, 20 k-points): 17 s (bands at 20 k-points) and 23 s (bands at 55 k-points) on 16 vCPUs (AMD EPYC).", "r²SCAN+SOC single point with band energies (58 atoms, 20 k-points, with a search for the band edges over many further k-points): 2.2 min on 16 vCPUs (AMD EPYC).", "Together these used 74 vCPU-minutes.", "Of these, the runs added for a study of the band edges with spin–orbit coupling (methods run: r²SCAN, r²SCAN+SOC) used 54 vCPU-minutes.", "A calculation may also rest on runs that weren't added for it."]}}